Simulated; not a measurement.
{"formula": "Ba4Nb2O9", "space_group": "P6_3/m", "property": "point defect", "of": {"defect": "K on Ba's site", "site": ["Ba", "4f", "1/3", "2/3", 0.1351]}, "method": {"name": "HSE06 supercell at one k-point, with the atoms held where r²SCAN left them after a search in PBEsol, and corrected for its size", "program": "VASP 6.6.1, with our DFT code for the band gap and the permittivities, and pydefect 0.10.1 for the correction", "known_error": "Only two deep acceptors' levels were checked, which were 0.06 and 0.13 eV deeper than measured."}, "notes": ["This K has no valence electron left to give once the defect's charge is −1, so at +1 the further holes are on the host's atoms, some of which may have formed a new bond. Only the nearest neighbours are listed, so longer bonds may be left out.", "In such a compound of Nb, HSE06's gap may be too wide as well as too narrow, and the levels' depths err with it.", "The remaining notes are on the crystal's structure and ground state.", "In a wide-gap oxide of Ti, V, Nb, Ta, Mo or W, the gap in r²SCAN is typically 0 to 15% below the measured edge of absorption, by our tests."], "caution": "Some of these results are doubtful; see the notes after them.", "values": {"host_band_gap_eV": 5.16, "stable_charges": [1, -1], "transition_levels": [{"charges": "+1/-1", "above_valence_band_eV": 1.1, "below_conduction_band_eV": 4.05}]}, "structure": {"cell": {"a": 6.089, "c": 16.547}, "sites": [["Ba", "2a", 0, 0, 0.25], ["Ba", "2b", 0, 0, 0], ["Ba", "4f", "1/3", "2/3", 0.1351], ["Nb", "4f", "1/3", "2/3", 0.6591], ["O", "6h", 0.4733, 0.0431, 0.25], ["O", "12i", 0.1101, 0.3553, 0.6088]], "relaxed_in": "r²SCAN", "starting_structure": "a calculated one from the Materials Project"}, "ground_state": {"method": "r²SCAN", "program": "our DFT code", "energy_above_hull_meV_per_atom": 0, "magnetic_order": "none"}, "notes_on_the_results": {"notes": ["Charges from +1 to −1 were calculated, in a supercell of 90 atoms whose images lie 10.5 Å apart. There, at one mean-value k-point, away from Γ, VASP relaxed ten defect structures with PBEsol, and then, with r²SCAN, the best at each charge that the defect held. A relaxation stops, often at its first step in the second functional, once it is predicted to gain under 4 meV more in the first or 8 meV in the second, and that gain is counted. One that runs out of steps may have up to 50 meV left. The size correction (after Kumagai and Oba) uses a static permittivity of 13 to 21 by axis. Of three sites it is on the one that is lowest at a charge of −1, by 0.22 and 0.40 eV in PBEsol. Its other charges were started only there, and on another site its levels may differ.", "VASP then ran HSE06 on three of the defect's structures and on the perfect cell, with the atoms held. Those are the states that were stable in r²SCAN or might become so, and the hybrid hasn't tested any other charge. The valence-band top is the perfect cell's highest level, moved by r²SCAN's step from its k-point to the true top, and the gap of 5.2 eV is HSE06's by our DFT code.", "As the Fermi level rises through the gap, the defect's charge goes from +1 to −1. (+1/−1) lies 1.10 eV above the valence-band top and 4.05 eV below the conduction-band bottom. It takes more than one electron at once (negative U), and there the charge 0 lies 0.27 eV higher.", "Counting from the valence-band top, the study from r²SCAN's energies, in the same gap, has (+1/−1) at 1.11 eV.", "At a charge of −1, it has 6 O at 2.76 to 2.90 Å, where Ba had 6 O at 2.67 to 2.76 Å. At a charge of +1, it has 7 O at 2.60 to 3.17 Å, where Ba had 6 O at 2.67 to 2.76 Å, and lies 0.7 Å off the site, and 2 O atoms have moved 1.0 Å off their sites.", "At a charge of +1, HSE06 leaves a force of 1.0 eV/Å, net of any in the perfect cell, on an atom, so that state might gain up to some tenths of an eV by relaxing."]}, "run_times": {"this_property": ["Our DFT code, r²SCAN single point (30 atoms, 32 k-points): 15 s on 4 vCPUs (AMD EPYC).", "Our DFT code, HSE06 single point with band energies (30 atoms, 18 k-points, bands at 1 k-point): 1.8 min on 16 vCPUs (AMD EPYC).", "Our DFT code, r²SCAN single point with band energies (30 atoms, 50 k-points, bands at 4 k-points): 17 s on 4 vCPUs (AMD EPYC).", "Our DFT code, r²SCAN DFPT Γ-point phonons, permittivity and Born charges with their ground state (30 atoms, 32 k-points, further k-points of its own for the field's response): 1.8 min on 16 vCPUs (AMD EPYC).", "pydefect, finite-size charge corrections, 11 runs: 2 to 3 s each on 4 vCPUs, summing to 29 s.", "Its runs, timed or not, include those on the perfect crystal, and the semilocal search for the defect's structures."]}}